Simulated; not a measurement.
{"material": "amorphous Si₀.₈Hf₀.₂O₂ on InAs", "family": "amorphous insulators on silicon, germanium and other cubic channels", "design": {"channel": "InAs", "host": "Si", "guest": "Hf", "share": 0.2, "nitrogen": 0}, "what": "one periodic stack of amorphous Si₀.₈Hf₀.₂O₂ and InAs(001), with two interfaces", "formula": "Hf11In48As40O122Si44", "method": "A stack is periodic, with two abrupt interfaces on InAs(001), and has no native oxide, interlayer, hydrogen or fixed charge. Both of the channel's faces end in In. The insulator has just enough extra anions to take the electrons of the faces' cut bonds. The insulator was melted and quenched between the faces by the learned potential PET-MAD, with every mass set to 25 u, under restraints that keep the channel whole, its back bonds free of anions, the anions apart and the film unpolarised. Then r²SCAN relaxed it for up to about eight steps at one k-point, with the channel's inner planes held, and lined up the two sides by the potentials at their atoms. The insulator's edges are medians over 6 cells of the glass alone, which PET-MAD quenched and r²SCAN relaxed. They are from PBE0 with 1/ε∞ of exact exchange, in one snapshot of PET-MAD's zero-point and 300 K vibrations. The channel's edges are HSE06's at r²SCAN's lattice, with the valence edge raised as spin–orbit coupling raises r²SCAN's. The code is our DFT code, but for the channel's lattice and spin–orbit shift and the glass's ε∞, which are VASP's.", "check_against_measurements": {"summary": "This method failed its check, against internal photoemission from one group on 12 channels and photoemission from seven groups on silicon. Between channels, a change in the insulator's conduction edge over the channel's valence edge was 0.68 eV off (root mean square), where 0.5 was allowed and predicting no change gives 0.70. A change of insulator was 0.69 eV off for electrons, against 0.64, and 0.87 for holes, against 0.92. Without silica, both were about twice as far off as predicting no change. Against internal photoemission, the conduction edges of insulators other than silica lay 0.5 eV too low on silicon, on average, and 0.5 eV too high on germanium. Barriers for holes were 0.7 eV too high on average, and Al₂O₃'s and HfO₂'s on silicon 0.9 to 2.3 eV too high. Nine of the alloy channels weren't compared, SiGe among them. The channel's gap, which the barrier for electrons subtracts, is unchecked, as are the density, the permittivity and the bonds.", "properties": {}}, "caveats": ["The potential feels no long-range field, and it sets where the ions near the interface end up, and so the interface's dipole. Melting eight pairs again in r²SCAN moved their mean barriers by up to 0.7 eV, and the standard errors leave that out.", "A stack has a gap if r²SCAN gives it over 0.3 eV at its one k-point. The others are averaged in, and the mean is unsound if they are the majority.", "By our own rule, a cell is partly crystallised if its cations' strongest Bragg peak is over half a perfect crystal's. Glassy ones have 0.15 to 0.4 of it, and some lie between.", "The hybrid's gaps of these glasses can miss those of real films by about 2 eV either way. Silica's is 9.9 eV against a measured 8.9 (Afanas'ev and Stesmans, 2000)."], "this_stack": {"electron_barrier_ev": 5.51, "hole_barrier_ev": 3.21, "r2scan_gap_at_one_k_point_ev": 1.006}, "mean_of_all_stacks": {"electron_barrier_ev": 4.952, "hole_barrier_ev": 3.768, "percent_with_a_gap": 100.0}, "partly_crystallised": false, "strongest_bragg_peak_of_the_cations": 0.126, "mean_atom_of_the_channel_faces": {"bonds_to_insulator_anions": 2.25, "bonds_to_insulator_cations": 0.125, "bonds_along_the_face": 0.0, "share_with_under_four_bonds": 0.062}, "largest_force_left_ev_angstrom": 0.125, "quench_ps": 13.8, "structure_from_learned_potential": {"lattice_angstrom": [[12.219, 0.0, 0.0], [0.0, 12.219, 0.0], [0.0, 0.0, 33.892]], "sites_fractional": [["In", 0.9812, 0.0237, 0.452], ["In", 0.259, 0.2633, 0.4493], ["In", 0.9898, 0.5158, 0.4452], ["In", 0.2285, 0.7199, 0.4369], ["In", 0.4972, 0.0268, 0.4405], ["In", 0.8022, 0.2918, 0.468], ["In", 0.5076, 0.4817, 0.4621], ["In", 0.7573, 0.7931, 0.4455], ["As", 0.1205, 0.3803, 0.405], ["As", 0.3708, 0.1449, 0.3977], ["As", 0.1178, 0.8869, 0.4102], ["As", 0.3963, 0.6183, 0.4087], ["As", 0.637, 0.3692, 0.4133], ["As", 0.8729, 0.1524, 0.4064], ["As", 0.614, 0.8843, 0.4006], ["As", 0.8787, 0.6532, 0.4028], ["In", 0.0055, 0.2548, 0.3589], ["In", 0.2518, 0.0031, 0.3601], ["In", 0.0093, 0.7605, 0.3578], ["In", 0.2541, 0.5015, 0.3615], ["In", 0.5134, 0.261, 0.3598], ["In", 0.7527, 0.0096, 0.3616], ["In", 0.501, 0.7491, 0.3588], ["In", 0.7507, 0.5047, 0.3636], ["As", 0.125, 0.125, 0.3155], ["As", 0.375, 0.375, 0.3155], ["As", 0.125, 0.625, 0.3155], ["As", 0.375, 0.875, 0.3155], ["As", 0.625, 0.125, 0.3155], ["As", 0.875, 0.375, 0.3155], ["As", 0.625, 0.625, 0.3155], ["As", 0.875, 0.875, 0.3155], ["In", 0.0, 0.0, 0.2704], ["In", 0.25, 0.25, 0.2704], ["In", 0.0, 0.5, 0.2704], ["In", 0.25, 0.75, 0.2704], ["In", 0.5, 0.0, 0.2704], ["In", 0.75, 0.25, 0.2704], ["In", 0.5, 0.5, 0.2704], ["In", 0.75, 0.75, 0.2704], ["As", 0.125, 0.375, 0.2253], ["As", 0.375, 0.125, 0.2253], ["As", 0.125, 0.875, 0.2253], ["As", 0.375, 0.625, 0.2253], ["As", 0.625, 0.375, 0.2253], ["As", 0.875, 0.125, 0.2253], ["As", 0.625, 0.875, 0.2253], ["As", 0.875, 0.625, 0.2253], ["In", 0.0, 0.25, 0.1803], ["In", 0.25, 0.0, 0.1803], ["In", 0.0, 0.75, 0.1803], ["In", 0.25, 0.5, 0.1803], ["In", 0.5, 0.25, 0.1803], ["In", 0.75, 0.0, 0.1803], ["In", 0.5, 0.75, 0.1803], ["In", 0.75, 0.5, 0.1803], ["As", 0.125, 0.125, 0.1352], ["As", 0.375, 0.375, 0.1352], ["As", 0.125, 0.625, 0.1352], ["As", 0.375, 0.875, 0.1352], ["As", 0.625, 0.125, 0.1352], ["As", 0.875, 0.375, 0.1352], ["As", 0.625, 0.625, 0.1352], ["As", 0.875, 0.875, 0.1352], ["In", 0.0048, 0.9954, 0.094], ["In", 0.2392, 0.2587, 0.0898], ["In", 0.9957, 0.5023, 0.0876], ["In", 0.2483, 0.7523, 0.09], ["In", 0.498, 0.0034, 0.0904], ["In", 0.7518, 0.2488, 0.0918], ["In", 0.4933, 0.51, 0.0903], ["In", 0.7446, 0.7547, 0.0907], ["As", 0.1209, 0.3776, 0.0384], ["As", 0.3571, 0.1205, 0.0464], ["As", 0.123, 0.88, 0.0466], ["As", 0.3753, 0.6372, 0.0425], ["As", 0.6163, 0.3711, 0.0486], ["As", 0.8831, 0.1209, 0.0523], ["As", 0.6288, 0.8873, 0.0465], ["As", 0.8599, 0.6267, 0.0445], ["In", 0.0176, 0.2111, 0.0009], ["In", 0.2384, 0.0013, 0.9962], ["In", 0.9788, 0.7687, 0.0046], ["In", 0.2616, 0.5024, 0.9966], ["In", 0.458, 0.2721, 0.0101], ["In", 0.7628, 0.0108, 0.0022], ["In", 0.4927, 0.7831, 0.0011], ["In", 0.7275, 0.4924, 0.0013], ["O", 0.0119, 0.0453, 0.5151], ["O", 0.8918, 0.5116, 0.8875], ["O", 0.1252, 0.4108, 0.5054], ["O", 0.1427, 0.096, 0.7392], ["Si", 0.302, 0.4138, 0.8591], ["O", 0.494, 0.2426, 0.7092], ["O", 0.2404, 0.5226, 0.8405], ["O", 0.0098, 0.3583, 0.8452], ["O", 0.3591, 0.623, 0.5997], ["Si", 0.1381, 0.0007, 0.625], ["Si", 0.3964, 0.589, 0.6453], ["O", 0.4132, 0.1393, 0.8483], ["Si", 0.1065, 0.2673, 0.8493], ["O", 0.561, 0.2398, 0.8072], ["Si", 0.8727, 0.8907, 0.9299], ["O", 0.1196, 0.8907, 0.5988], ["O", 0.1428, 0.2287, 0.8055], ["Si", 0.2281, 0.027, 0.7117], ["O", 0.9501, 0.7465, 0.5771], ["Hf", 0.2398, 0.8761, 0.788], ["Si", 0.0748, 0.4535, 0.6101], ["O", 0.7945, 0.3508, 0.8454], ["Si", 0.713, 0.9273, 0.5656], ["Si", 0.422, 0.155, 0.7333], ["O", 0.8891, 0.9034, 0.7788], ["Si", 0.2484, 0.599, 0.5763], ["Hf", 0.306, 0.707, 0.8599], ["O", 0.7504, 0.8021, 0.5585], ["O", 0.1051, 0.9061, 0.8767], ["O", 0.6466, 0.09, 0.457], ["O", 0.9988, 0.5522, 0.6248], ["Si", 0.9015, 0.3874, 0.8702], ["Si", 0.5537, 0.7642, 0.6838], ["O", 0.8175, 0.9472, 0.4711], ["O", 0.8963, 0.2138, 0.6016], ["Si", 0.7234, 0.0347, 0.4894], ["Si", 0.7381, 0.5432, 0.7818], ["Si", 0.5585, 0.9835, 0.6391], ["O", 0.1008, 0.3736, 0.6463], ["Si", 0.9357, 0.1445, 0.6406], ["O", 0.8072, 0.1463, 0.8937], ["O", 0.5011, 0.2492, 0.9487], ["Si", 0.5667, 0.6407, 0.8426], ["O", 0.7724, 0.0732, 0.8066], ["Si", 0.0278, 0.3287, 0.6841], ["Hf", 0.903, 0.1301, 0.5523], ["O", 0.2824, 0.9249, 0.7351], ["O", 0.3457, 0.8359, 0.8316], ["Hf", 0.2051, 0.481, 0.7094], ["O", 0.6969, 0.6495, 0.7577], ["O", 0.8414, 0.5701, 0.8116], ["O", 0.4398, 0.9687, 0.8979], ["O", 0.5864, 0.0036, 0.8375], ["O", 0.7878, 0.1436, 0.5077], ["O", 0.407, 0.099, 0.5584], ["O", 0.78, 0.6413, 0.9383], ["O", 0.0913, 0.8532, 0.7684], ["Si", 0.4281, 0.2338, 0.8139], ["O", 0.2526, 0.5259, 0.7625], ["Si", 0.1847, 0.5711, 0.7989], ["Si", 0.3563, 0.903, 0.927], ["Si", 0.3645, 0.1051, 0.6035], ["O", 0.6346, 0.0889, 0.9739], ["Hf", 0.7415, 0.0248, 0.8679], ["Si", 0.7448, 0.5554, 0.4994], ["O", 0.1238, 0.1121, 0.9695], ["O", 0.6027, 0.528, 0.9493], ["O", 0.1236, 0.1546, 0.4658], ["Si", 0.6477, 0.6479, 0.931], ["O", 0.589, 0.7421, 0.9548], ["O", 0.7145, 0.2681, 0.6866], ["Hf", 0.7713, 0.4079, 0.7073], ["O", 0.058, 0.7416, 0.6457], ["O", 0.2092, 0.3271, 0.8705], ["O", 0.6939, 0.4206, 0.7679], ["Si", 0.1123, 0.6612, 0.9377], ["O", 0.386, 0.2255, 0.6204], ["O", 0.1076, 0.7695, 0.9648], ["O", 0.6796, 0.7326, 0.6743], ["O", 0.5742, 0.7393, 0.8112], ["Si", 0.033, 0.797, 0.8744], ["O", 0.7037, 0.2728, 0.9386], ["O", 0.0783, 0.1639, 0.8771], ["O", 0.9343, 0.2851, 0.5133], ["O", 0.9934, 0.6032, 0.9472], ["O", 0.1982, 0.0207, 0.8087], ["O", 0.4402, 0.6186, 0.8514], ["O", 0.3531, 0.2008, 0.4933], ["O", 0.7135, 0.5201, 0.6728], ["Si", 0.611, 0.1761, 0.9403], ["Si", 0.0456, 0.3337, 0.5331], ["O", 0.8471, 0.4534, 0.9636], ["Si", 0.0685, 0.7683, 0.5993], ["O", 0.9569, 0.992, 0.9311], ["O", 0.9908, 0.7683, 0.8308], ["O", 0.3235, 0.4348, 0.4721], ["Si", 0.1273, 0.1153, 0.5116], ["O", 0.7144, 0.0848, 0.7266], ["Hf", 0.6446, 0.3675, 0.8282], ["O", 0.1666, 0.9879, 0.6714], ["O", 0.7535, 0.9192, 0.9122], ["O", 0.0559, 0.5405, 0.7938], ["O", 0.8527, 0.867, 0.9776], ["Si", 0.8929, 0.0118, 0.806], ["O", 0.0098, 0.2003, 0.6742], ["O", 0.4635, 0.474, 0.6451], ["Si", 0.7183, 0.1363, 0.6831], ["O", 0.0737, 0.5789, 0.6988], ["O", 0.2493, 0.9825, 0.9324], ["O", 0.2293, 0.0399, 0.5215], ["O", 0.9144, 0.3173, 0.9106], ["O", 0.3924, 0.9002, 0.9739], ["O", 0.018, 0.0585, 0.618], ["O", 0.6327, 0.5386, 0.8201], ["O", 0.6587, 0.9688, 0.5237], ["Si", 0.004, 0.6314, 0.6645], ["O", 0.8783, 0.1795, 0.9683], ["O", 0.3339, 0.7819, 0.9114], ["O", 0.813, 0.6044, 0.5374], ["O", 0.8295, 0.0924, 0.6612], ["O", 0.8195, 0.0057, 0.5707], ["Hf", 0.4945, 0.4123, 0.9282], ["O", 0.703, 0.658, 0.4734], ["O", 0.6341, 0.4809, 0.5048], ["O", 0.1933, 0.4892, 0.5936], ["O", 0.3663, 0.2099, 0.773], ["O", 0.2354, 0.0723, 0.6057], ["O", 0.5909, 0.1174, 0.8969], ["O", 0.0146, 0.3981, 0.5724], ["Si", 0.938, 0.5781, 0.7773], ["Si", 0.4974, 0.0539, 0.8686], ["Si", 0.76, 0.638, 0.6588], ["O", 0.1085, 0.2172, 0.5431], ["O", 0.2089, 0.5767, 0.9465], ["O", 0.6289, 0.6583, 0.884], ["O", 0.9431, 0.7008, 0.7605], ["Si", 0.9792, 0.8075, 0.7846], ["O", 0.526, 0.7471, 0.7306], ["Hf", 0.6382, 0.026, 0.7719], ["O", 0.1589, 0.6958, 0.5755], ["Si", 0.8299, 0.2314, 0.9289], ["O", 0.1517, 0.5878, 0.4671], ["O", 0.6178, 0.0923, 0.6557], ["Si", 0.8787, 0.5498, 0.9331], ["O", 0.5741, 0.38, 0.8794], ["O", 0.838, 0.4707, 0.4768], ["O", 0.2766, 0.57, 0.5299], ["O", 0.4354, 0.0132, 0.6264], ["O", 0.9317, 0.7919, 0.9057], ["O", 0.628, 0.937, 0.6014], ["O", 0.3635, 0.4501, 0.8989], ["Si", 0.8252, 0.6985, 0.5719], ["O", 0.1196, 0.6966, 0.8897], ["O", 0.4177, 0.9879, 0.4904], ["O", 0.301, 0.3604, 0.6912], ["O", 0.9903, 0.0911, 0.7937], ["O", 0.0933, 0.3603, 0.7224], ["O", 0.3287, 0.1114, 0.7025], ["Si", 0.1213, 0.1084, 0.7861], ["O", 0.4922, 0.0553, 0.7518], ["O", 0.6676, 0.8727, 0.7642], ["O", 0.8799, 0.6589, 0.6771], ["O", 0.7731, 0.6462, 0.6111], ["Si", 0.616, 0.7528, 0.7658], ["Hf", 0.0984, 0.0388, 0.9119], ["Si", 0.357, 0.0827, 0.5149], ["O", 0.3974, 0.4095, 0.9804], ["O", 0.8897, 0.9702, 0.8513], ["Si", 0.2242, 0.4997, 0.4945], ["O", 0.5463, 0.8928, 0.6732], ["O", 0.2073, 0.6998, 0.808], ["O", 0.3872, 0.3541, 0.829], ["O", 0.8613, 0.5096, 0.7464], ["Hf", 0.4277, 0.3235, 0.6638], ["O", 0.2904, 0.5811, 0.6728], ["O", 0.4735, 0.6912, 0.6577], ["O", 0.9088, 0.3844, 0.6811]]}, "structure_after_r2scan": {"lattice_angstrom": [[12.219, 0.0, 0.0], [0.0, 12.219, 0.0], [0.0, 0.0, 33.892]], "sites_fractional": [["In", 0.9771, 0.0107, 0.4507], ["In", 0.2575, 0.2468, 0.4498], ["In", 0.9901, 0.5038, 0.4452], ["In", 0.2287, 0.7117, 0.4406], ["In", 0.4947, 0.0143, 0.4395], ["In", 0.7987, 0.2782, 0.4687], ["In", 0.5076, 0.4698, 0.4629], ["In", 0.7531, 0.7801, 0.4478], ["As", 0.1195, 0.3698, 0.4053], ["As", 0.3719, 0.1383, 0.397], ["As", 0.1183, 0.8768, 0.411], ["As", 0.3934, 0.6104, 0.4096], ["As", 0.6374, 0.3618, 0.4132], ["As", 0.8674, 0.1439, 0.4067], ["As", 0.6142, 0.8731, 0.4008], ["As", 0.879, 0.6461, 0.4043], ["In", 0.9994, 0.2483, 0.3592], ["In", 0.2478, 0.9983, 0.3607], ["In", 0.0066, 0.7566, 0.3585], ["In", 0.2499, 0.4972, 0.3622], ["In", 0.5121, 0.2594, 0.3599], ["In", 0.7486, 0.0041, 0.362], ["In", 0.495, 0.7432, 0.3592], ["In", 0.7479, 0.5012, 0.3645], ["As", 0.125, 0.125, 0.3155], ["As", 0.375, 0.375, 0.3155], ["As", 0.125, 0.625, 0.3155], ["As", 0.375, 0.875, 0.3155], ["As", 0.625, 0.125, 0.3155], ["As", 0.875, 0.375, 0.3155], ["As", 0.625, 0.625, 0.3155], ["As", 0.875, 0.875, 0.3155], ["In", 0.0, 0.0, 0.2704], ["In", 0.25, 0.25, 0.2704], ["In", 0.0, 0.5, 0.2704], ["In", 0.25, 0.75, 0.2704], ["In", 0.5, 0.0, 0.2704], ["In", 0.75, 0.25, 0.2704], ["In", 0.5, 0.5, 0.2704], ["In", 0.75, 0.75, 0.2704], ["As", 0.125, 0.375, 0.2253], ["As", 0.375, 0.125, 0.2253], ["As", 0.125, 0.875, 0.2253], ["As", 0.375, 0.625, 0.2253], ["As", 0.625, 0.375, 0.2253], ["As", 0.875, 0.125, 0.2253], ["As", 0.625, 0.875, 0.2253], ["As", 0.875, 0.625, 0.2253], ["In", 0.0, 0.25, 0.1803], ["In", 0.25, 0.0, 0.1803], ["In", 0.0, 0.75, 0.1803], ["In", 0.25, 0.5, 0.1803], ["In", 0.5, 0.25, 0.1803], ["In", 0.75, 0.0, 0.1803], ["In", 0.5, 0.75, 0.1803], ["In", 0.75, 0.5, 0.1803], ["As", 0.125, 0.125, 0.1352], ["As", 0.375, 0.375, 0.1352], ["As", 0.125, 0.625, 0.1352], ["As", 0.375, 0.875, 0.1352], ["As", 0.625, 0.125, 0.1352], ["As", 0.875, 0.375, 0.1352], ["As", 0.625, 0.625, 0.1352], ["As", 0.875, 0.875, 0.1352], ["In", 0.0084, 0.9922, 0.0934], ["In", 0.2419, 0.2539, 0.0885], ["In", 0.9999, 0.4962, 0.0867], ["In", 0.2534, 0.747, 0.089], ["In", 0.5036, 0.9969, 0.0893], ["In", 0.7534, 0.2473, 0.0912], ["In", 0.4966, 0.5055, 0.0895], ["In", 0.7483, 0.7504, 0.0896], ["As", 0.1197, 0.3669, 0.0366], ["As", 0.3584, 0.11, 0.0458], ["As", 0.1264, 0.8746, 0.0459], ["As", 0.3797, 0.6303, 0.0412], ["As", 0.6178, 0.3655, 0.0472], ["As", 0.882, 0.1154, 0.0521], ["As", 0.6364, 0.8842, 0.0445], ["As", 0.861, 0.6166, 0.0438], ["In", 0.0147, 0.1949, 0.9978], ["In", 0.2426, 0.9914, 0.9941], ["In", 0.983, 0.7576, 0.0057], ["In", 0.2668, 0.4894, 0.9969], ["In", 0.4637, 0.2585, 0.0093], ["In", 0.7731, 0.0059, 0.9975], ["In", 0.5027, 0.7736, 0.9997], ["In", 0.729, 0.4847, 0.9987], ["O", 0.0075, 0.0271, 0.514], ["O", 0.8873, 0.4803, 0.887], ["O", 0.1299, 0.3875, 0.5035], ["O", 0.1426, 0.0642, 0.7374], ["Si", 0.2968, 0.3829, 0.8578], ["O", 0.4921, 0.217, 0.7087], ["O", 0.2415, 0.494, 0.8391], ["O", 0.0026, 0.3279, 0.8424], ["O", 0.3653, 0.5917, 0.5987], ["Si", 0.1397, 0.9748, 0.6236], ["Si", 0.4059, 0.5587, 0.6439], ["O", 0.4093, 0.1098, 0.8469], ["Si", 0.1005, 0.2381, 0.8462], ["O", 0.5578, 0.2114, 0.8064], ["Si", 0.874, 0.8668, 0.9296], ["O", 0.1238, 0.8654, 0.597], ["O", 0.1387, 0.1986, 0.8028], ["Si", 0.2293, 0.9966, 0.71], ["O", 0.9558, 0.7228, 0.5757], ["Hf", 0.241, 0.8463, 0.7865], ["Si", 0.0757, 0.4269, 0.6087], ["O", 0.7883, 0.3195, 0.8459], ["Si", 0.7136, 0.9075, 0.5643], ["Si", 0.4208, 0.127, 0.7318], ["O", 0.8874, 0.8691, 0.7784], ["Si", 0.2528, 0.5709, 0.5762], ["Hf", 0.3065, 0.68, 0.8598], ["O", 0.7573, 0.7844, 0.5568], ["O", 0.1046, 0.8799, 0.8758], ["O", 0.6391, 0.0811, 0.4589], ["O", 0.0016, 0.5264, 0.6239], ["Si", 0.8975, 0.3571, 0.869], ["Si", 0.5597, 0.7354, 0.6822], ["O", 0.8127, 0.9379, 0.4702], ["O", 0.9014, 0.1918, 0.6017], ["Si", 0.7185, 0.0228, 0.4897], ["Si", 0.7404, 0.5143, 0.7814], ["Si", 0.5584, 0.9557, 0.638], ["O", 0.0971, 0.3419, 0.6435], ["Si", 0.9375, 0.1174, 0.6398], ["O", 0.806, 0.1175, 0.891], ["O", 0.4995, 0.2305, 0.9474], ["Si", 0.5688, 0.6154, 0.842], ["O", 0.7721, 0.0421, 0.805], ["Si", 0.0305, 0.2989, 0.6829], ["Hf", 0.9016, 0.113, 0.5515], ["O", 0.2836, 0.895, 0.7338], ["O", 0.3451, 0.808, 0.8314], ["Hf", 0.2118, 0.4523, 0.7073], ["O", 0.7012, 0.6223, 0.758], ["O", 0.8447, 0.5367, 0.8114], ["O", 0.4402, 0.9419, 0.8969], ["O", 0.5848, 0.9756, 0.8363], ["O", 0.7821, 0.1309, 0.5087], ["O", 0.406, 0.0629, 0.5564], ["O", 0.7815, 0.6106, 0.9392], ["O", 0.0916, 0.8237, 0.7682], ["Si", 0.4247, 0.2041, 0.8125], ["O", 0.2571, 0.4955, 0.761], ["Si", 0.1883, 0.5417, 0.7971], ["Si", 0.3552, 0.8793, 0.9261], ["Si", 0.3663, 0.0758, 0.6018], ["O", 0.6314, 0.0709, 0.9728], ["Hf", 0.7397, 0.9947, 0.8663], ["Si", 0.7451, 0.5387, 0.4988], ["O", 0.1226, 0.0961, 0.9673], ["O", 0.5991, 0.509, 0.9462], ["O", 0.1214, 0.1363, 0.465], ["Si", 0.6503, 0.6268, 0.9291], ["O", 0.5974, 0.7225, 0.9542], ["O", 0.7131, 0.2413, 0.6857], ["Hf", 0.7722, 0.3811, 0.706], ["O", 0.0627, 0.7164, 0.6447], ["O", 0.2011, 0.2984, 0.8684], ["O", 0.6928, 0.3934, 0.7672], ["Si", 0.1124, 0.6346, 0.9373], ["O", 0.3948, 0.1962, 0.6172], ["O", 0.1065, 0.7411, 0.9653], ["O", 0.6874, 0.7071, 0.6752], ["O", 0.5695, 0.7098, 0.8089], ["Si", 0.0328, 0.7704, 0.874], ["O", 0.7032, 0.248, 0.9353], ["O", 0.0714, 0.1348, 0.8738], ["O", 0.9353, 0.2666, 0.5113], ["O", 0.9968, 0.5706, 0.9452], ["O", 0.199, 0.991, 0.807], ["O", 0.444, 0.5931, 0.8543], ["O", 0.3453, 0.1772, 0.4945], ["O", 0.7203, 0.4947, 0.6708], ["Si", 0.6072, 0.1551, 0.938], ["Si", 0.0474, 0.313, 0.5311], ["O", 0.8498, 0.4249, 0.9645], ["Si", 0.0736, 0.7432, 0.5983], ["O", 0.9591, 0.9675, 0.9303], ["O", 0.991, 0.7383, 0.8307], ["O", 0.3259, 0.4172, 0.4704], ["Si", 0.1248, 0.0944, 0.5105], ["O", 0.7151, 0.0563, 0.7251], ["Hf", 0.641, 0.34, 0.8266], ["O", 0.1681, 0.9572, 0.6697], ["O", 0.7542, 0.8958, 0.9125], ["O", 0.0598, 0.5087, 0.7924], ["O", 0.8549, 0.8492, 0.9777], ["Si", 0.8917, 0.979, 0.8047], ["O", 0.011, 0.17, 0.6742], ["O", 0.4722, 0.4433, 0.6436], ["Si", 0.718, 0.1094, 0.6817], ["O", 0.082, 0.5512, 0.6967], ["O", 0.2488, 0.9608, 0.9311], ["O", 0.2229, 0.0139, 0.5204], ["O", 0.915, 0.2876, 0.9098], ["O", 0.3923, 0.8817, 0.9729], ["O", 0.0187, 0.0307, 0.6172], ["O", 0.6342, 0.512, 0.8201], ["O", 0.6566, 0.9498, 0.523], ["Si", 0.0098, 0.6056, 0.6633], ["O", 0.8719, 0.1473, 0.9661], ["O", 0.3322, 0.7573, 0.9113], ["O", 0.8156, 0.5869, 0.5362], ["O", 0.8288, 0.0669, 0.6594], ["O", 0.8171, 0.9894, 0.5697], ["Hf", 0.4905, 0.392, 0.926], ["O", 0.6988, 0.6408, 0.4733], ["O", 0.6369, 0.4612, 0.5045], ["O", 0.1963, 0.4622, 0.5938], ["O", 0.3633, 0.1789, 0.7716], ["O", 0.2359, 0.0495, 0.605], ["O", 0.5873, 0.0932, 0.8953], ["O", 0.0156, 0.3792, 0.5697], ["Si", 0.9407, 0.5453, 0.7768], ["Si", 0.4958, 0.0269, 0.8672], ["Si", 0.7669, 0.6139, 0.658], ["O", 0.1084, 0.1963, 0.542], ["O", 0.2134, 0.555, 0.9456], ["O", 0.6366, 0.6418, 0.882], ["O", 0.9464, 0.6682, 0.7603], ["Si", 0.98, 0.7758, 0.7842], ["O", 0.5283, 0.7149, 0.7286], ["Hf", 0.6377, 0.9977, 0.7701], ["O", 0.1646, 0.669, 0.5756], ["Si", 0.8269, 0.202, 0.926], ["O", 0.1531, 0.5717, 0.4677], ["O", 0.6165, 0.0651, 0.6548], ["Si", 0.8809, 0.5187, 0.9327], ["O", 0.5689, 0.3573, 0.8775], ["O", 0.8385, 0.4563, 0.4756], ["O", 0.2799, 0.5448, 0.5297], ["O", 0.4347, 0.9834, 0.6255], ["O", 0.9323, 0.7666, 0.906], ["O", 0.6284, 0.9111, 0.6002], ["O", 0.3556, 0.4186, 0.8981], ["Si", 0.8294, 0.6796, 0.5709], ["O", 0.12, 0.6715, 0.8895], ["O", 0.4073, 0.9635, 0.4862], ["O", 0.3013, 0.3307, 0.6856], ["O", 0.99, 0.0567, 0.792], ["O", 0.1002, 0.3319, 0.7202], ["O", 0.3288, 0.0821, 0.701], ["Si", 0.1204, 0.0767, 0.7841], ["O", 0.4924, 0.0278, 0.7501], ["O", 0.6662, 0.8444, 0.7631], ["O", 0.8865, 0.6326, 0.6768], ["O", 0.7776, 0.6283, 0.6104], ["Si", 0.6166, 0.7234, 0.7643], ["Hf", 0.0984, 0.0143, 0.9096], ["Si", 0.3509, 0.0555, 0.5135], ["O", 0.3982, 0.3928, 0.9799], ["O", 0.8877, 0.9396, 0.8503], ["Si", 0.226, 0.4799, 0.4935], ["O", 0.5492, 0.8635, 0.6716], ["O", 0.2104, 0.6702, 0.8065], ["O", 0.3819, 0.3229, 0.8279], ["O", 0.8623, 0.479, 0.7459], ["Hf", 0.4321, 0.2935, 0.6613], ["O", 0.3029, 0.5538, 0.673], ["O", 0.4858, 0.6602, 0.6547], ["O", 0.9109, 0.3542, 0.6819]]}, "definitions": "The barrier for holes is the channel's valence edge less the insulator's, and that for electrons is the insulator's conduction edge less the channel's. By our own rule, the glass's valence edge passes over one filled level for every 20 anions, which in oxides usually puts it 0.2 to 0.7 eV under the highest, and with nitrogen can put it further. Its conduction edge passes over up to as many empty levels that are spread over fewer than ten atoms.", "run_times": ["r²SCAN and HSE06 on the channel's crystal in our DFT code (8 atoms): 52 s on 16 vCPUs (AMD EPYC).", "melt, quench and vibrations of the glass with PET-MAD, 6 runs (105 atoms): 878 to 936 s each on 4 vCPUs (Intel Xeon).", "r²SCAN relaxation of the glass in our DFT code, 6 runs (105 atoms): 92 to 231 s each on 16 vCPUs (AMD EPYC, Intel Xeon).", "levels of the glass in our DFT code, once with HSE06 and twice with dielectric-dependent PBE0, 6 runs (105 atoms): 227 to 608 s each on 16 vCPUs (AMD EPYC, Intel Xeon).", "melt and quench of the insulator on the channel with PET-MAD, 10 runs (265 atoms): 1,218 to 4,780 s each on 16 vCPUs (AMD EPYC).", "r²SCAN relaxation of the stack in our DFT code, 10 runs (265 atoms): 267 to 689 s each on 16 vCPUs (AMD EPYC, Intel Xeon)."]}